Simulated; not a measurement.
{"material": "Li(110) on MoSi₂(001) (molybdenum disilicide structure)", "family": "metal films on ceramics with which they would react", "design": {"metal": "Li(110)", "substrate": "MoSi2(001)"}, "interface": "Li(110) on MoSi₂(001) (molybdenum disilicide structure)", "metal_structure": "bcc", "model": "A clean film on a clean face, at 0 K. It is strained to a common cell with at least six of its atoms to a layer, and never to a smaller one or a multiple of that, even where the two lattices match, so it usually meets the face at many different sites. The work of adhesion is the work to part them, or twice the metal's surface energy if that is less. The contact angle follows from it by the Young–Dupré equation.", "method": "r²SCAN+rVV10 with PAW at 450 eV, in the DFT code. The learned potential PET-MAD searched for the face's reconstruction and the film's placing, and DFT relaxed the lowest that it found, with the ceramic's lower half held and the film's outer layers rigid. There is no dipole correction. Each material's crystal and surface energy, and an insulator's band edges, were calculated once beforehand, and aren't among this design's timed runs.", "check_against_measurements": {"summary": "This method failed its check. On 45 pairs that would react, changes in the work of adhesion were 1.3 J/m² from those of liquid drops, mostly read at second hand, where 0.45 was allowed and predicting none gives 0.94. Under half of the large changes had the right sign. The drops' works were divided by 0.78, for temperature. A real drop lies on the products of its reaction, while this film lies on the unreacted crystal. The angle was not scored, and the height and any barrier are unchecked.", "properties": {}}, "caution": "Some of these results are doubtful; see the notes after them.", "work_of_adhesion_J_per_m2": 1.1, "work_to_part_J_per_m2": 2.24, "work_to_part_before_sides_relax_J_per_m2": 2.51, "work_to_part_by_PET_MAD_J_per_m2": 1.9, "given_back_as_sides_relax_J_per_m2": {"film": 0.19, "ceramic": 0.08}, "contact_angle_degrees": 0, "metal_surface_energy_J_per_m2": 0.55, "ceramic_surface_energy_mean_of_both_faces_J_per_m2": 2.74, "first_layer_above_highest_ceramic_atom_angstrom": 1.74, "first_layer_to_nearest_ceramic_atom": {"Li–Si": {"least_angstrom": 2.45, "mean_angstrom": 2.55, "film_atoms": 12, "film_atoms_near_the_least": 12, "near_means_within_angstrom": 0.35}, "Li–Mo": {"least_angstrom": 2.99, "mean_angstrom": 3.16, "film_atoms": 12, "film_atoms_near_the_least": 8, "near_means_within_angstrom": 0.35}}, "in_the_top_angstrom_of_a_cell_of_the_bare_face": "1 Si", "area_angstrom2": 102.2, "film_principal_strains": [0.0104, -0.0124], "angle_as_laid_between_film_shortest_in_plane_bond_and_face_shortest_repeat_degrees": 26.6, "k_mesh": [3, 2, 1], "crystals": ["MoSi₂ is indexed in I4/mmm, with a = 3.197 Å, c = 7.811 Å, as DFT relaxed it. It started from the Crystallography Open Database's entry 1010282, which PET-MAD relaxed first."], "structure_relaxed_by_PET_MAD": {"cell_angstrom": [[-6.393, 6.393, 0.0], [-9.59, -6.393, 0.0], [0.0, 0.0, 30.556]], "elements": ["Si", "Si", "Si", "Si", "Si", "Si", "Si", "Si", "Si", "Si", "Mo", "Mo", "Mo", "Mo", "Mo", "Mo", "Mo", "Mo", "Mo", "Mo", "Si", "Si", "Si", "Si", "Si", "Si", "Si", "Si", "Si", "Si", "Si", "Si", "Si", "Si", "Si", "Si", "Si", "Si", "Si", "Si", "Mo", "Mo", "Mo", "Mo", "Mo", "Mo", "Mo", "Mo", "Mo", "Mo", "Si", "Si", "Si", "Si", "Si", "Si", "Si", "Si", "Si", "Si", "Si", "Si", "Si", "Si", "Si", "Si", "Si", "Si", "Si", "Si", "Mo", "Mo", "Mo", "Mo", "Mo", "Mo", "Mo", "Mo", "Mo", "Mo", "Si", "Si", "Si", "Si", "Si", "Si", "Si", "Si", "Si", "Si", "Li", "Li", "Li", "Li", "Li", "Li", "Li", "Li", "Li", "Li", "Li", "Li", "Li", "Li", "Li", "Li", "Li", "Li", "Li", "Li", "Li", "Li", "Li", "Li", "Li", "Li", "Li", "Li", "Li", "Li", "Li", "Li", "Li", "Li", "Li", "Li", "Li", "Li", "Li", "Li", "Li", "Li", "Li", "Li", "Li", "Li", "Li", "Li"], "positions_angstrom": [[-11.188, 1.599, 5.5], [-7.992, -1.598, 5.5], [-7.992, 1.599, 5.5], [-7.992, 4.795, 5.5], [-4.795, -1.598, 5.5], [-4.795, 1.599, 5.5], [-14.385, -1.598, 5.5], [-11.188, -4.795, 5.5], [-11.188, -1.598, 5.5], [-7.992, -4.795, 5.5], [-12.787, 0.0, 6.724], [-9.59, -3.196, 6.724], [-9.59, 0.0, 6.724], [-9.59, 3.197, 6.724], [-6.393, -3.196, 6.724], [-6.393, 0.0, 6.724], [-6.393, 3.197, 6.724], [-3.197, 0.0, 6.724], [-12.787, -3.196, 6.724], [-9.59, -6.393, 6.724], [-11.188, 1.599, 8.0], [-7.992, -1.598, 8.0], [-7.992, 1.599, 8.0], [-7.992, 4.795, 8.0], [-4.795, -1.598, 8.0], [-4.795, 1.599, 8.0], [-14.385, -1.598, 8.0], [-11.188, -4.795, 8.0], [-11.188, -1.598, 8.0], [-7.992, -4.795, 8.0], [-12.787, 0.0, 9.302], [-9.59, -3.196, 9.302], [-9.59, 0.0, 9.302], [-9.59, 3.197, 9.302], [-6.393, -3.196, 9.302], [-6.393, 0.0, 9.302], [-6.393, 3.197, 9.302], [-3.196, 0.0, 9.302], [-12.787, -3.196, 9.302], [-9.59, -6.393, 9.302], [-11.188, 1.598, 10.603], [-7.992, -1.598, 10.603], [-7.992, 1.598, 10.603], [-7.992, 4.795, 10.603], [-4.795, -1.598, 10.603], [-4.795, 1.598, 10.603], [-4.795, 4.795, 10.603], [-1.598, 1.598, 10.603], [-11.188, -1.598, 10.603], [-7.992, -4.795, 10.603], [-12.787, 0.003, 11.877], [-9.592, -3.194, 11.894], [-9.587, 0.002, 11.882], [-9.587, 3.196, 11.895], [-6.394, -3.194, 11.898], [-6.391, -0.001, 11.896], [-6.393, 3.196, 11.901], [-3.197, -0.0, 11.884], [-12.789, -3.195, 11.885], [-9.594, -6.392, 11.892], [-11.192, 1.62, 13.204], [-7.985, -1.612, 13.222], [-7.978, 1.608, 13.224], [-7.985, 4.772, 13.221], [-4.798, -1.613, 13.22], [-4.803, 1.614, 13.215], [-14.402, -1.602, 13.206], [-11.182, -4.79, 13.21], [-11.181, -1.61, 13.194], [-8.003, -4.774, 13.21], [-12.784, 0.006, 14.41], [-9.603, -3.199, 14.501], [-9.592, 0.002, 14.431], [-9.591, 3.184, 14.494], [-6.391, -3.195, 14.521], [-6.384, -0.003, 14.482], [-6.389, 3.196, 14.529], [-3.194, -0.004, 14.431], [-12.781, -3.184, 14.45], [-15.992, -0.002, 14.474], [-11.178, 1.493, 15.774], [-8.076, -1.551, 15.768], [-8.015, 1.508, 15.78], [-8.041, 4.875, 15.779], [-4.725, -1.555, 15.785], [-4.689, 1.54, 15.767], [-14.298, -1.52, 15.751], [-11.295, -4.804, 15.786], [-11.248, -1.48, 15.763], [-7.958, -4.881, 15.742], [-12.828, 0.064, 17.452], [-14.192, 3.13, 17.609], [-16.047, 0.784, 17.529], [-18.348, -3.204, 17.556], [-16.853, 3.464, 17.589], [-19.611, 3.216, 17.456], [-19.226, -0.065, 17.468], [-21.031, -3.28, 17.692], [-22.301, 4.61, 17.629], [-22.266, 1.882, 17.635], [-22.453, -0.715, 17.504], [-25.538, 0.076, 17.452], [-10.979, 0.624, 20.053], [-13.141, 2.574, 20.251], [-14.48, -0.078, 20.08], [-15.664, -2.827, 20.275], [-15.182, 4.731, 20.039], [-16.625, 2.039, 20.197], [-17.734, -0.754, 20.019], [-19.221, -3.216, 20.303], [-18.625, 4.338, 20.109], [-19.98, 1.518, 20.057], [-21.317, -1.155, 20.105], [-23.583, 1.051, 20.08], [-12.682, 0.19, 22.6], [-14.813, 2.321, 22.6], [-16.145, -0.343, 22.6], [-17.477, -3.007, 22.6], [-16.944, 4.452, 22.6], [-18.276, 1.788, 22.6], [-19.608, -0.876, 22.6], [-20.94, -3.54, 22.6], [-20.407, 3.919, 22.6], [-21.739, 1.255, 22.6], [-23.071, -1.409, 22.6], [-25.202, 0.722, 22.6], [-10.95, 0.456, 25.056], [-13.081, 2.587, 25.056], [-14.413, -0.077, 25.056], [-15.745, -2.741, 25.056], [-15.212, 4.718, 25.056], [-16.544, 2.054, 25.056], [-17.876, -0.61, 25.056], [-19.208, -3.274, 25.056], [-18.675, 4.186, 25.056], [-20.007, 1.522, 25.056], [-21.339, -1.142, 25.056], [-23.47, 0.989, 25.056]]}, "structure_relaxed_by_DFT": {"cell_angstrom": [[-6.393, 6.393, 0.0], [-9.59, -6.393, 0.0], [0.0, 0.0, 30.556]], "elements": ["Si", "Si", "Si", "Si", "Si", "Si", "Si", "Si", "Si", "Si", "Mo", "Mo", "Mo", "Mo", "Mo", "Mo", "Mo", "Mo", "Mo", "Mo", "Si", "Si", "Si", "Si", "Si", "Si", "Si", "Si", "Si", "Si", "Si", "Si", "Si", "Si", "Si", "Si", "Si", "Si", "Si", "Si", "Mo", "Mo", "Mo", "Mo", "Mo", "Mo", "Mo", "Mo", "Mo", "Mo", "Si", "Si", "Si", "Si", "Si", "Si", "Si", "Si", "Si", "Si", "Si", "Si", "Si", "Si", "Si", "Si", "Si", "Si", "Si", "Si", "Mo", "Mo", "Mo", "Mo", "Mo", "Mo", "Mo", "Mo", "Mo", "Mo", "Si", "Si", "Si", "Si", "Si", "Si", "Si", "Si", "Si", "Si", "Li", "Li", "Li", "Li", "Li", "Li", "Li", "Li", "Li", "Li", "Li", "Li", "Li", "Li", "Li", "Li", "Li", "Li", "Li", "Li", "Li", "Li", "Li", "Li", "Li", "Li", "Li", "Li", "Li", "Li", "Li", "Li", "Li", "Li", "Li", "Li", "Li", "Li", "Li", "Li", "Li", "Li", "Li", "Li", "Li", "Li", "Li", "Li"], "positions_angstrom": [[-11.188, 1.599, 5.5], [-7.992, -1.598, 5.5], [-7.992, 1.599, 5.5], [-7.992, 4.795, 5.5], [-4.795, -1.598, 5.5], [-4.795, 1.599, 5.5], [-14.385, -1.598, 5.5], [-11.188, -4.795, 5.5], [-11.188, -1.598, 5.5], [-7.992, -4.795, 5.5], [-12.787, 0.0, 6.724], [-9.59, -3.196, 6.724], [-9.59, 0.0, 6.724], [-9.59, 3.197, 6.724], [-6.393, -3.196, 6.724], [-6.393, 0.0, 6.724], [-6.393, 3.197, 6.724], [-3.197, 0.0, 6.724], [-12.787, -3.196, 6.724], [-9.59, -6.393, 6.724], [-11.188, 1.599, 8.0], [-7.992, -1.598, 8.0], [-7.992, 1.599, 8.0], [-7.992, 4.795, 8.0], [-4.795, -1.598, 8.0], [-4.795, 1.599, 8.0], [-14.385, -1.598, 8.0], [-11.188, -4.795, 8.0], [-11.188, -1.598, 8.0], [-7.992, -4.795, 8.0], [-12.787, 0.0, 9.302], [-9.59, -3.196, 9.302], [-9.59, 0.0, 9.302], [-9.59, 3.197, 9.302], [-6.393, -3.196, 9.302], [-6.393, 0.0, 9.302], [-6.393, 3.197, 9.302], [-3.196, 0.0, 9.302], [-12.787, -3.196, 9.302], [-9.59, -6.393, 9.302], [-11.188, 1.598, 10.603], [-7.992, -1.598, 10.603], [-7.992, 1.598, 10.603], [-7.992, 4.795, 10.603], [-4.795, -1.598, 10.603], [-4.795, 1.598, 10.603], [-4.795, 4.795, 10.603], [-1.598, 1.598, 10.603], [-11.188, -1.598, 10.603], [-7.992, -4.795, 10.603], [-12.787, -0.001, 11.894], [-9.592, -3.193, 11.913], [-9.588, 0.002, 11.902], [-9.587, 3.195, 11.915], [-6.393, -3.196, 11.917], [-6.392, -0.001, 11.916], [-6.393, 3.195, 11.921], [-3.197, 0.001, 11.9], [-12.788, -3.194, 11.907], [-9.593, -6.393, 11.91], [-11.19, 1.621, 13.226], [-7.985, -1.612, 13.238], [-7.978, 1.605, 13.242], [-7.986, 4.768, 13.237], [-4.796, -1.611, 13.235], [-4.803, 1.618, 13.236], [-14.404, -1.6, 13.228], [-11.186, -4.79, 13.224], [-11.18, -1.61, 13.218], [-8.002, -4.772, 13.224], [-12.784, 0.015, 14.434], [-9.604, -3.208, 14.52], [-9.596, -0.003, 14.455], [-9.592, 3.184, 14.522], [-6.389, -3.19, 14.548], [-6.38, -0.004, 14.51], [-6.39, 3.199, 14.559], [-3.192, -0.003, 14.456], [-12.781, -3.177, 14.477], [-15.996, -0.0, 14.496], [-11.17, 1.496, 15.788], [-8.095, -1.57, 15.767], [-8.003, 1.495, 15.78], [-8.031, 4.889, 15.781], [-4.714, -1.573, 15.783], [-4.695, 1.534, 15.776], [-14.312, -1.489, 15.762], [-11.307, -4.794, 15.785], [-11.266, -1.475, 15.785], [-7.957, -4.87, 15.734], [-12.818, 0.092, 17.452], [-14.171, 3.117, 17.62], [-16.028, 0.746, 17.47], [-18.379, -3.202, 17.506], [-16.831, 3.432, 17.553], [-19.617, 3.245, 17.43], [-19.229, -0.047, 17.454], [-21.043, -3.295, 17.691], [-22.309, 4.57, 17.627], [-22.259, 1.861, 17.641], [-22.447, -0.74, 17.473], [-25.531, 0.043, 17.441], [-10.966, 0.625, 20.022], [-13.144, 2.535, 20.244], [-14.477, -0.087, 20.052], [-15.666, -2.819, 20.276], [-15.158, 4.725, 20.027], [-16.629, 2.007, 20.157], [-17.759, -0.759, 20.0], [-19.21, -3.23, 20.288], [-18.603, 4.341, 20.094], [-20.001, 1.515, 20.011], [-21.307, -1.184, 20.072], [-23.581, 1.042, 20.064], [-12.683, 0.19, 22.557], [-14.814, 2.321, 22.557], [-16.146, -0.343, 22.557], [-17.478, -3.007, 22.557], [-16.945, 4.452, 22.557], [-18.277, 1.788, 22.557], [-19.609, -0.875, 22.557], [-20.941, -3.539, 22.557], [-20.408, 3.92, 22.557], [-21.74, 1.256, 22.557], [-23.072, -1.408, 22.557], [-25.203, 0.723, 22.557], [-10.951, 0.456, 25.014], [-13.082, 2.588, 25.014], [-14.414, -0.076, 25.014], [-15.746, -2.74, 25.014], [-15.213, 4.719, 25.014], [-16.545, 2.055, 25.014], [-17.877, -0.609, 25.014], [-19.209, -3.273, 25.014], [-18.676, 4.186, 25.014], [-20.008, 1.522, 25.014], [-21.34, -1.142, 25.014], [-23.472, 0.989, 25.014]]}, "work_of_adhesion_is_capped": "The calculated work to part is larger than the metal's own work of cohesion, so the work of adhesion is the latter. The work to part is the interface's, and a margin of under about 0.1 J/m² doesn't settle which would break first.", "notes_on_the_results": {"warnings": ["The first layer's atoms have moved sideways against one another by 1.0 Å in rms, so that layer has turned or rearranged under the rest of the film, and the results are for that structure. In PET-MAD this placing takes 1.90 J/m² to part, against a median of 1.84 for all 16.", "By PET-MAD's energies of known phases, these two would react, by 0.11 eV an atom. This is their contact before any new phase has grown."]}, "run_times": ["search of a film's placings with PET-MAD (138 atoms): 105 s on 16 vCPUs (AMD EPYC).", "r²SCAN+rVV10 relaxation of a slab, 5 runs (48 to 138 atoms): 34 to 385 s each on 16 vCPUs (AMD EPYC, Intel Xeon)."]}